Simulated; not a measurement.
{"formula": "Ba2YGaS5", "space_group": "P-1", "property": "vacancy", "of": {"defect": "Ba vacancy", "charge": 0}, "method": {"name": "r²SCAN+rVV10 supercell, relaxed in a fixed cell", "program": "dft", "known_error": "In 25 pure metals the vacancy's energy was 0.3 eV from the measured one on average and up to 1.1 eV off, and five vacancies other than O's in compounds with a gap were 0.2 to 1.1 eV too low; no alloy or metallic compound was checked, and of magnetic compounds only two oxides, whose O vacancies were 0.3 and 0.9 eV too high."}, "notes": ["Only the neutral defect was calculated, though in a crystal with a gap a charged one may cost less.", "An element's sites are numbered in the order in which the structure lists them.", "The remaining notes are on the crystal's structure and ground state.", "The gap in r²SCAN+rVV10 is typically 20 to 30% too narrow, by our tests."], "values": {"formation_energy_with_its_atom_put_in_its_element_eV": null, "element_as": null, "change_of_net_moment_muB": null}, "structure": {"cell": {"a": 7.045, "b": 8.379, "c": 9.061, "alpha": 103.61, "beta": 103.15, "gamma": 107.5}, "sites": [["Ba", "2i", 0.1306, 0.4755, 0.2878], ["Ba", "2i", 0.1659, 0.9916, 0.2967], ["Y", "2i", 0.4964, 0.2293, 0.9976], ["Ga", "2i", 0.3047, 0.3712, 0.6876], ["S", "2i", -0.0052, 0.2429, 0.4949], ["S", "2i", 0.209, 0.9119, 0.9469], ["S", "2i", 0.2153, 0.4079, 0.9239], ["S", "2i", 0.4819, 0.6478, 0.6893], ["S", "2i", 0.4876, 0.1892, 0.6866]], "relaxed_in": "r²SCAN+rVV10", "starting_structure": "a guess, made by putting other elements into another crystal's structure, and relaxing or resizing it with learned potentials"}, "ground_state": {"method": "r²SCAN+rVV10", "program": "dft", "energy_above_hull_meV_per_atom": 0, "magnetic_order": "none"}, "notes_on_the_results": {"notes": ["Its energy isn't settled. One Ba lies 9.2 Å away, about as far as the supercell reaches, yet its bond to one S, which is 6.0 Å from the defect, goes from 3.24 to 3.64 Å. So the distortion may be that of the defect and its copies together, and a lone one's may differ. In a supercell of 72 atoms that repeats every 12.5 Å, the calculation gave 7.74 eV for the vacancy on Ba2, against bcc Ba (space group Im-3m). A lone vacancy's energy in this crystal may be very different, so nothing here counts as a value. A learned potential (PET-OMat) gave DFT its first guess. Eight further starting structures for DFT had a new bond between two of the vacancy's anions. Those gave no clearly lower form."]}, "run_times": {"this_property": ["The learned potential PET-OMat, relaxations of a supercell with a vacancy (71 atoms, 2 defect positions): 42 s on 16 vCPUs (Intel Xeon).", "r²SCAN+rVV10 relaxation in a fixed cell, 15 runs (4 k-points): from 42 s (71 atoms, 5 steps) to 3.4 min (71 atoms, spin-polarised, 6 steps) on 16 vCPUs (Intel Xeon), summing to 18 min.", "r²SCAN+rVV10 single point, 26 runs: from 6 s (18 atoms, 48 k-points) to 1.8 min (71 atoms, 4 k-points, spin-polarised) on 16 vCPUs, summing to 21 min.", "r²SCAN+rVV10 single point (18 atoms, 16 k-points): 22 s on 4 vCPUs (Intel Xeon).", "Together these used 11 vCPU-hours.", "Its runs, timed or not, include those on the perfect crystal, but not any shared ones behind its element's energy."]}}